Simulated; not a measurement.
{"property": "adsorption energy", "adsorbate": "HfCl4", "adsorbate_name": "hafnium tetrachloride", "adsorbate_formula": "Cl4Hf", "surface": "bare NiAl(110)", "series": ["Adsorption of compounds of Hf on bare NiAl(110), changing the ligands", "Adsorption of the compounds MCl4 on bare NiAl(110), changing the central atom M", "Adsorption of HfCl4 on bare silicides and aluminides, changing the compound"], "definition": "The energy of the slab with one adsorbate, less those of the relaxed clean slab and the free adsorbate, so that a negative one means binding. It has no zero-point, thermal or spin–orbit term.", "method": "Plane-wave PAW DFT, with a dipole correction and Gaussian smearing of 0.2 eV, extrapolated to none. r²SCAN+rVV10 relaxed the slabs at a cutoff of 570 eV with a shifted 2×2 mesh, and their energies are single points with a Γ-centred 3×3 mesh. rev-vdW-DF2 and vdW-DF2 each relaxed the lowest structure and its references again, with no search of its own (so a looser form may be lower in it) and with the slab scaled to its own lattice, at 510 eV (570 for vdW-DF2). The free adsorbate is in a box, at Γ with 0.01 eV of smearing. The DFT code's cutoffs are the middle of a smooth edge, and its single points have its search for lower electronic states. The slab's runs have no spin.", "slab": "The slab was cut from the bulk crystal, with 4 atomic layers. The lowest 2 are held at the bulk's places. Its cell has 32 Ni and 32 Al, and one adsorbate on one side, which is 1.08 per nm².", "search": "The learned potential PET-MAD with D3 and another learned potential proposed poses from 208 starts and 48 further moves. DFT took a few steps in 10 trials, and went on to relax 3. The search was for the whole molecule, and didn't look for its reactions, whose products may lie much lower. Starts were put in contact, so a barrier may lie between the gas and a structure here.", "known_errors": "Against 16 measured energies of NH₃ and small organic molecules on Cu, Ag, Au and Pt, r²SCAN+rVV10 failed our check. It missed them by 0.22 eV on average (31% of their mean), always binding too strongly, and changes between like cases by 0.22 eV (42%). The other methods' errors in the energies were 11% in rev-vdW-DF2, 34% in vdW-DF2 and 55% in RPBE (4 cases). None of those adsorbates had Cl or Hf. Against the RPA on its own structures, on Cu, Ru, Mo and TiN, r²SCAN+rVV10 bound molecules more strongly by 0.42 eV on average (44%, in 38 cases), and atoms and radicals by 0.45 eV (12%, in 17). rev-vdW-DF2 did so by 21% and 13%. In 70 random cases, two searches that were at least as thorough as this one differed by over 0.05 eV in five (by up to 1.2 eV, or about 50%), and in a sixth only one of them found a minimum with the molecule whole. So a lower structure is missed in a few per cent or more. In 25 cases, 1.3 to 2 times the area moved the energy by 0.02 eV on average (1%), and 0.19 at most. On ten metallic faces two more held layers moved CO's and O's energies by 0.06 eV on average (2%), and by 0.13 at most.", "adsorption_energy_eV": {"r²SCAN+rVV10": -1.55, "rev-vdW-DF2": -1.4, "vdW-DF2": -0.61}, "agreement": "The 3 functionals agree on the sign. They span 0.94 eV, or 61% of r²SCAN+rVV10's value.", "log10_of_the_desorption_rate_per_s": {"about": "Only an estimate, which takes the binding energy for the barrier. Its prefactor of 1e16 per second is assumed, and could be off by two or three powers of ten. Each 0.1 eV of error in the energy is about another, and r²SCAN+rVV10 mostly binds too strongly, so the true rate is probably higher, and may lie outside the range. A reaction may come first.", "150 °C": {"r²SCAN+rVV10": -2, "range_over_the_functionals": [-2, 9]}, "300 °C": {"r²SCAN+rVV10": 2, "range_over_the_functionals": [2, 11]}}, "in_r²SCAN+rVV10": {"geometry": {"about": "A bond here is a distance within 0.4 Å of the sum of two covalent radii, or 0.3 Å with H.", "binding": "Its Hf is bonded to 1 Ni of the surface; 4 of its Cl are each bonded to 1 Al of the surface.", "bonds_to_the_surface": {"adsorbate Hf (which had bonds to 4 Cl) to surface Ni": {"ang": [2.39], "bond_index_ICOBI": [0.66]}, "adsorbate Cl (which had bonds to 1 Hf) to surface Al": {"ang": [2.58, 2.58, 2.6, 2.6], "bond_index_ICOBI": [0.33, 0.32, 0.32, 0.32]}}, "height_of_its_lowest_Hf_over_the_outermost_Al_and_Ni_ang": 2.29, "its_most_changed_bonds_free_and_adsorbed_ang": {"Hf–Cl": [[2.3, 2.455], [2.3, 2.454], [2.3, 2.45], [2.3, 2.449]]}, "largest_move_in_the_slab_but_for_H_ang": {"Al": 0.12}, "shortest_distance_to_its_periodic_images_ang": 5.19}, "parts_of_the_energy_eV": {"straining_the_slab": 0.18, "straining_the_adsorbate": 2.76, "between_its_periodic_images_without_the_slab": 0.01, "joining_the_two_in_those_shapes": -4.5}, "rVV10's_term_within_the_whole_eV": -0.62, "bader_charges_e": {"net_on_the_adsorbate's_atoms": -0.81, "at_its_closest_bonds_before_and_after": {"adsorbate Hf (which had bonds to 4 Cl)": [2.39, 2.12], "surface Ni": [-1.81, -2.32], "adsorbate Cl (which had bonds to 1 Hf)": [-0.6, -0.73], "surface Al": [1.51, 1.75]}}, "dipole_of_the_free_adsorbate_debye": 0.01, "work_function_clean_and_covered_eV": [4.87, 4.91], "d_band_centre_of_the_clean_site_from_the_fermi_level_eV": {"Ni": -1.65}, "vibrations": {"about": "Harmonic and unscaled. The slab is fixed but for atoms bonded to the adsorbate (unless 6.5 or more times as heavy as their partner), so some modes are partly the slab's. The zero-point change is with all of it fixed. The adsorbed list has only modes with over 12% of their kinetic energy on the adsorbate, so it may lack the Hf–Ni and Al–Cl stretching against the surface, in which mostly the slab's lighter atom moves. Modes against the surface are rough, and those under 100 cm⁻¹ aren't listed.", "free_per_cm": [398, 396, 396, 383, 103, 103, 103, 103, 103], "adsorbed_per_cm": [309, 303, 297, 273, 206, 155, 154, 149, 148, 128, 118], "change_of_zero_point_energy_on_adsorption_eV": 0.01}, "structure": {"about": "In Å, from the slab's nearest atom, with z along the outward normal.", "cell_ang": [[11.43, 0.0, 0.0], [-5.715, 8.082, 0.0], [0.0, 0.0, 27.0]], "adsorbate": ["Hf 0.00 0.00 2.39", "Cl 1.68 -1.72 2.85", "Cl 1.66 1.74 2.88", "Cl -1.68 1.73 2.85", "Cl -1.66 -1.74 2.88"], "nearest_atoms_of_the_slab": ["Ni 0.00 0.00 0.00", "Al -1.44 2.04 0.30", "Al 1.44 -2.04 0.30", "Al 1.44 2.04 0.30", "Al -1.44 -2.04 0.30", "Ni -2.88 0.00 -0.05", "Ni 2.88 0.00 -0.05", "Al -4.31 2.03 0.17", "Al 4.31 -2.03 0.17", "Al 4.31 2.03 0.17", "Al -4.31 -2.03 0.17", "Ni -2.86 4.04 -0.04"]}}, "as_the_other_functionals_relaxed_it": {"rev-vdW-DF2": {"lattice_longer_by_percent": 0.8, "bond_from_its_Hf_to_Ni_ang": 2.41}, "vdW-DF2": {"lattice_longer_by_percent": 2.8, "binding": "Its Hf is bonded to 1 Ni of the surface; 2 of its Cl are each bonded to 1 Al of the surface.", "bond_from_its_Hf_to_Ni_ang": 2.58}}, "orbital_levels_from_the_vacuum_eV": {"about": "An empty level within 1.2 eV of the vacuum is left out.", "r²SCAN+rVV10": {"free_adsorbate": {"highest_filled": -8.66, "lowest_empty": -2.77}}}, "runs_below": "They are those on the slab with its adsorbate, and any that ran out of memory. The references' had like inputs, and are left out with their warnings. The first steps were stopped after six on purpose, which the DFT code can call a failure.", "run_times": ["relaxations with a learned potential, and not DFT (69 atoms): 18 s on one shared H100.", "search for poses with the learned potential PET-MAD-S 1.6.0 and D3 (69 atoms): 847 s on 16 vCPUs (AMD EPYC).", "r²SCAN+rVV10 first steps from several poses in the DFT code, 3 runs (69 atoms): 326 to 472 s each on 8 vCPUs (AMD EPYC).", "r²SCAN+rVV10 relaxation, 2 runs (69 atoms): 146 to 174 s each on 8 vCPUs (AMD EPYC).", "r²SCAN+rVV10 forces at displaced structures, for vibrations, in the DFT code (69 atoms): 3,072 s on 8 vCPUs (AMD EPYC).", "r²SCAN+rVV10 single point (69 atoms): 637 s on 8 vCPUs (AMD EPYC).", "rev-vdW-DF2 relaxation (69 atoms): 125 s on 8 vCPUs (AMD EPYC).", "rev-vdW-DF2 single point (69 atoms): 74 s on 8 vCPUs (AMD EPYC).", "vdW-DF2 relaxation (69 atoms): 266 s on 8 vCPUs (AMD EPYC).", "vdW-DF2 single point (69 atoms): 85 s on 8 vCPUs (AMD EPYC)."]}